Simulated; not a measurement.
{"formula": "Y4GaSn", "space_group": "C2/c", "property": "orbital make-up of the electronic states", "method": {"name": "r²SCAN, with Löwdin's projections of the states", "program": "our DFT code", "known_error": "In our tests on 61 crystals, our DFT code and VASP agreed within 0.05 eV on a centre and 1 point on a share nine times in ten, but another choice of orbitals often changes a share by 10 to 60% of itself, and typically moves a centre by 0.1 eV, or by 0.3 for an early metal's d and 0.7 for a metal's p."}, "notes": ["Our DFT code projects the states on free atoms' orbitals, made orthogonal by Löwdin's method, and our own script averages over energy, so counts and shares are approximate.", "A shell's centre is the mean energy of the middle 80% of its filled states, over all its element's atoms, and its marks are the means around their 10% and 90% points. Its count includes its share of the bonds, so a formally empty shell has one too.", "Energies are from the Fermi level, and states are counted down to −17 eV. A shell may have gaps between its marks, so its centre is a mean and needn't be a level. Weight in a distant band can pull a mark far out, and the centre too.", "Densities of states are of both spins, and are converged to about 5%, except beside narrow peaks and in dips. Those at the Fermi level are averaged over about 0.1 eV, so beside a steep edge they take in its tail.", "The rest of the states lies in shells that aren't named, such as most elements' outer s, or in no orbital, as between the atoms. Most metals' empty p shells aren't projected on, so their neighbours' counts and shares take in part of that weight.", "The d shell of Y is wide enough to take in part of the neighbours' states, so its weight in the filled states and at the Fermi level can be too high.", "These states are calculated without spin–orbit coupling, which would split Sn 5p.", "The remaining notes are on the crystal's structure and ground state.", "r²SCAN can give a metal moments that are too large, or that the real one lacks, and can choose the wrong order."], "structure": {"cell": {"a": 9.006, "b": 13.635, "c": 6.228, "beta": 116.33}, "sites": [["Y", "8f", 0.1148, 0.1799, 0.0738], ["Y", "8f", 0.2057, 0.425, 0.3157], ["Ga", "4e", 0, 1.0013, 0.25], ["Sn", "4e", 0, 0.6231, 0.25]], "relaxed_in": "r²SCAN", "starting_structure": "a calculated one from the Alexandria database"}, "values": {"filled_shells": {"Y 4d": {"electrons_per_atom": 2.0, "centre_eV": -1.43, "lower_mark_eV": -4.7, "upper_mark_eV": -0.3}, "Ga 4s": {"electrons_per_atom": 1.1, "centre_eV": -6.25, "lower_mark_eV": -7.4, "upper_mark_eV": -3.7}, "Ga 4p": {"electrons_per_atom": 2.5, "centre_eV": -1.73, "lower_mark_eV": -4.3, "upper_mark_eV": -0.7}, "Sn 5s": {"electrons_per_atom": 1.4, "centre_eV": -7.47, "lower_mark_eV": -7.9, "upper_mark_eV": -5.8}, "Sn 5p": {"electrons_per_atom": 3.2, "centre_eV": -2.13, "lower_mark_eV": -3.4, "upper_mark_eV": -0.9}}, "states_at_the_fermi_level_per_eV_per_atom": 0.57, "mean_states_per_eV_per_atom_in_ranges_from_the_fermi_level": {"−1.5 to 0 eV": 0.85, "−0.3 to 0 eV": 0.6, "0 to 0.3 eV": 0.74, "0 to 1.5 eV": 0.89}, "shares_at_the_fermi_level_percent": {"Y 4d": 82, "Ga 4p": 6, "Sn 5p": 3, "the rest": 9}, "states_at_the_fermi_level_per_eV_per_atom_of_its_element": {"Y 4d": 0.7, "Ga 4s": 0.013, "Ga 4p": 0.2, "Sn 5s": 0.011, "Sn 5p": 0.095}}, "ground_state": {"method": "r²SCAN", "program": "our DFT code", "energy_above_hull_meV_per_atom": 87, "magnetic_order": "ferromagnetic"}, "notes_on_the_results": {"notes": ["Within 1.5 eV of the Fermi level the density of states, per eV and atom and averaged over about 0.1 eV, is highest (1.00) at +1.00 eV. Within 1.5 eV of the Fermi level it is lowest (0.51) at −0.05 eV."]}, "run_times": {"this_property": ["Our DFT code, r²SCAN single point with density of states, 2 runs (12 atoms, 175 k-points, 1,200-point k-mesh for the density of states, spin-polarised): 2.5 to 4.5 min each on 16 vCPUs (Intel Xeon)."]}}